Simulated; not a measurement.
{"formula": "LiSrLaF6", "space_group": "P3", "property": "spin–orbit splittings at the band edges", "method": {"name": "r²SCAN with spin–orbit coupling", "program": "dft", "known_error": "In our tests on 11 semiconductors with no atom heavier than tellurium, r²SCAN's split-off energies were typically 5% under the measured ones (in Carrier and Wei, arXiv:cond-mat/0403409), while its gaps are usually too narrow, and its spin splittings have had only one test against measurement (Sakano et al., arXiv:1205.3005)."}, "notes": ["The bands, and so the gap, were made self-consistent with spin–orbit coupling, with no atom moved.", "Coordinates of k are in the reciprocal axes of the conventional cell.", "The remaining notes are on the crystal's structure and ground state.", "The gap of a halide in r²SCAN is typically 25 to 35% too narrow, by our tests."], "caution": "The crystal's structure or ground state is in some doubt; see the notes after the results.", "structure": {"cell": {"a": 5.885, "c": 3.933}, "sites": [["Li", "1a", 0, 0, 0], ["Sr", "1b", "1/3", "2/3", 0.263], ["La", "1c", "2/3", "1/3", 0.742], ["F", "3d", 0.0855, 0.7245, 0.7642], ["F", "3d", 0.3748, 0.1009, 0.2405]], "relaxed_in": "r²SCAN", "starting_structure": "a calculated one, made by putting other elements into a structure from the Materials Project or the Crystallography Open Database and relaxing it with the learned potential PET-OMat"}, "values": {"r²SCAN_gap_without_the_coupling_eV": 7.29, "r²SCAN_gap_with_the_coupling_eV": 7.22, "valence_top_at": "Γ", "conduction_bottom_at": "near k = (0.42, 0, 0.5)", "valence_split_off_energy_eV": 0.13, "valence_spin_splitting_meV": 0, "valence_spin_splitting_coefficient_α_eV_Å": "under 0.05", "conduction_spin_splitting_meV": 2, "conduction_spin_splitting_coefficient_α_eV_Å": "under 0.05"}, "ground_state": {"method": "r²SCAN", "program": "dft", "energy_above_hull_meV_per_atom": 45, "magnetic_order": "none"}, "notes_on_the_results": {"notes": ["Without the coupling, the valence edge at Γ has three levels within 120 meV. With it, the second pair of levels there lies 99 meV lower than the first, and the third 205 meV lower. That fits one threefold level which the crystal field has split, with a split-off energy of 130 meV, though the levels' orbitals weren't examined.", "Without the coupling, the conduction edge isn't a threefold level that lies clear of the other bands, so it gets no split-off energy.", "Spins at the valence edge: the band's two branches lie within 1 meV of each other. Near Γ they have no splitting that is linear in k, or one with a coefficient under 0.05 eV Å. The fit gives about 0.005, which is too small to be resolved here.", "Spins at the conduction edge: the band's two branches lie 1.7 meV apart. The edge lies 0.103 Å⁻¹ from L, where time reversal makes them meet, and under 1 meV lower than the band there. Near L they have no splitting that is linear in k, or one with a coefficient under 0.05 eV Å. The fit gives about 0.029, which is too small to be resolved here.", "The remaining notes are on the crystal's structure and ground state.", "The crystal's relaxation moved far from the starting structure."]}, "run_times": {"this_property": ["r²SCAN+SOC single point with band energies (9 atoms, 96 k-points, with a search for the band edges over many further k-points): 12 s on 16 vCPUs (Intel Xeon)."]}}